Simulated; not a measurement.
{"formula": "KEuP4O12", "space_group": "P2_1/c", "property": "electric field gradients and quadrupole couplings", "method": {"name": "r²SCAN", "program": "dft", "known_error": "In our tests on 74 crystals, none a known magnet or with a U, 83 quadrupole couplings lay typically 10% from the measured ones, but small ones can be far off, and in four salts with nearly degenerate d orbitals Fe's Mössbauer splittings were mostly 1.6 to 3 times too large."}, "notes": ["The gradients are for atoms at rest. Vzz is the tensor's principal value of largest size. A coupling is the size of eQVzz/h, for the isotope's tabulated quadrupole moment Q (Stone, IAEA, INDC(NDS)-0833, 2021). A site's number counts its element's sites in the structure's order.", "Spin–orbit coupling is left out, which can move the gradients at and beside Eu. In our tests it moved some heavy elements' by next to nothing, and Bi's in Bi₂Se₃ by over half.", "The gradients are those of the magnetic state, whose order, uneven filling of the orbitals or slight distortion can give a site a gradient or an asymmetry that the structure's symmetry forbids. Where it makes a site's atoms differ, the largest is given. An NQR line leaves out the hyperfine field of that order, which would split it.", "The remaining notes are on the crystal's structure and ground state.", "r²SCAN puts Eu's filled 4f levels too high, which narrows the gap of a compound of divalent Eu or closes it, and its volume can be 5% too small. It also binds trivalent Eu too weakly, by about 0.6 eV for each Eu atom beyond its usual error, in our test against measurement.", "Beside the open 4f shell of trivalent Ce, Eu or Yb, the gap in r²SCAN usually opens at the 4f levels, and was 4 to 8 times too narrow in our tests on five oxides.", "r²SCAN can choose the wrong magnetic order, or give one to a crystal that really has none."], "caution": "Some of these results are doubtful; see the notes after them.", "values": {"sites": {"K": {"Vzz_1e21_V_per_m2": -1.5, "asymmetry": 0.72, "Vzz_axis": "towards a neighbouring O", "isotope": "39K", "quadrupole_coupling_size_MHz": 2.18, "highest_NQR_line_MHz": 1.18}, "Eu": {"Vzz_1e21_V_per_m2": null}, "P1": {"Vzz_1e21_V_per_m2": -7.43, "asymmetry": 0.55}, "P2": {"Vzz_1e21_V_per_m2": -7.46, "asymmetry": 0.55}, "P3": {"Vzz_1e21_V_per_m2": -7.85, "asymmetry": 0.37}, "P4": {"Vzz_1e21_V_per_m2": -7.24, "asymmetry": 0.4}, "O1": {"Vzz_1e21_V_per_m2": 13.0, "asymmetry": 0.5, "isotope": "17O", "quadrupole_coupling_size_MHz": 8.07, "highest_NQR_line_MHz": 2.32}, "O2": {"Vzz_1e21_V_per_m2": 8.09, "asymmetry": 0.22, "isotope": "17O", "quadrupole_coupling_size_MHz": 5.01, "highest_NQR_line_MHz": 1.49}, "O3": {"Vzz_1e21_V_per_m2": 8.49, "asymmetry": 0.11, "isotope": "17O", "quadrupole_coupling_size_MHz": 5.26, "highest_NQR_line_MHz": 1.57}, "O4": {"Vzz_1e21_V_per_m2": 13.5, "asymmetry": 0.32, "isotope": "17O", "quadrupole_coupling_size_MHz": 8.33, "highest_NQR_line_MHz": 2.45}, "O5": {"Vzz_1e21_V_per_m2": 8.23, "asymmetry": 0.32, "isotope": "17O", "quadrupole_coupling_size_MHz": 5.09, "highest_NQR_line_MHz": 1.5}, "O6": {"Vzz_1e21_V_per_m2": 13.5, "asymmetry": 0.46, "isotope": "17O", "quadrupole_coupling_size_MHz": 8.36, "highest_NQR_line_MHz": 2.42}, "O7": {"Vzz_1e21_V_per_m2": 13.1, "asymmetry": 0.49, "isotope": "17O", "quadrupole_coupling_size_MHz": 8.13, "highest_NQR_line_MHz": 2.34}, "O8": {"Vzz_1e21_V_per_m2": 8.56, "asymmetry": 0.05, "isotope": "17O", "quadrupole_coupling_size_MHz": 5.3, "highest_NQR_line_MHz": 1.59}, "O9": {"Vzz_1e21_V_per_m2": 8.42, "asymmetry": 0.18, "isotope": "17O", "quadrupole_coupling_size_MHz": 5.21, "highest_NQR_line_MHz": 1.55}, "O10": {"Vzz_1e21_V_per_m2": 8.66, "asymmetry": 0.04, "isotope": "17O", "quadrupole_coupling_size_MHz": 5.36, "highest_NQR_line_MHz": 1.61}, "O11": {"Vzz_1e21_V_per_m2": 8.16, "asymmetry": 0.13, "isotope": "17O", "quadrupole_coupling_size_MHz": 5.05, "highest_NQR_line_MHz": 1.51}, "O12": {"Vzz_1e21_V_per_m2": 8.46, "asymmetry": 0.06, "isotope": "17O", "quadrupole_coupling_size_MHz": 5.24, "highest_NQR_line_MHz": 1.57}}}, "structure": {"cell": {"a": 10.441, "b": 9.019, "c": 12.782, "beta": 125.74}, "sites": [["K", "4e", 0.2551, 0.0712, 0.045], ["Eu", "4e", 0.3147, 0.7272, 0.8135], ["P", "4e", 0.0175, 0.0231, 0.2664], ["P", "4e", 0.1971, 0.6038, 0.0179], ["P", "4e", 0.3173, 0.1702, 0.3575], ["P", "4e", 0.3843, 0.0958, 0.739], ["O", "4e", 0.0349, 0.5468, 0.8901], ["O", "4e", 0.0596, 0.5878, 0.7044], ["O", "4e", 0.142, 0.5913, 0.3155], ["O", "4e", 0.1469, 0.1535, 0.3298], ["O", "4e", 0.1621, 0.7059, 0.0897], ["O", "4e", 0.2609, 0.0525, 0.5915], ["O", "4e", 0.2728, 0.2083, 0.7491], ["O", "4e", 0.3022, 0.6548, 0.9824], ["O", "4e", 0.3612, 0.0318, 0.3218], ["O", "4e", 0.4214, 0.2381, 0.4875], ["O", "4e", 0.4242, 0.5357, 0.3236], ["O", "4e", 0.4832, 0.6809, 0.7445]], "relaxed_in": "r²SCAN", "starting_structure": "a measured one from the Crystallography Open Database"}, "ground_state": {"method": "r²SCAN", "program": "dft", "energy_above_hull_meV_per_atom": 0, "magnetic_order": "ferromagnetic", "kind_of_order_is_decided_in_this_method": false}, "notes_on_the_results": {"notes": ["In 10²¹ V/m², Vzz comes out as +9.28 (asymmetry 0.93) at Eu. That isn't given as a value, since the f shell isn't half full, and this calculation can't be relied on for which of its orbitals are filled.", "Where the asymmetry is near 1, Vzz's sign and axis say little.", "The remaining notes are on the crystal's structure and ground state.", "Its Eu has a moment of about 6 μB, which marks it as trivalent, or nearly so. The real trivalent ion has no moment in its ground state, since its orbital moment, which is left out here, cancels its spin. r²SCAN also puts its one empty majority-spin 4f level at or just above the Fermi level, which closes any real gap or makes it far too narrow.", "The magnetic order is undecided, since the lowest states are too close to rank with confidence."]}, "run_times": {"this_property": ["r²SCAN single point with electric field gradients (72 atoms, 48 k-points, spin-polarised): 6.8 min on 16 vCPUs (AMD EPYC)."]}}